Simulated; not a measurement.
{"formula": "SrBePF", "space_group": "P4/nmm", "property": "effective masses", "method": {"name": "r²SCAN without spin–orbit coupling or phonons, as the bare bands' conductivity masses, averaged over each edge's carriers at 300 K", "program": "The DFT code and BoltzTraP2 26.3.1", "known_error": "In our tests against HSE06 with spin–orbit coupling, r²SCAN's mean masses were 8% off for the electrons of 12 semiconductors and 13% off for the holes of nine, which were mostly too light."}, "notes": ["A carrier's mass is the harmonic mean over directions.", "The distance to the next band is the least at one k-point, among the states within 0.1 eV of the edge.", "Spin–orbit coupling splits a degenerate valence top, and can make the holes' density-of-states mass lighter.", "Values are capped at 50 mₑ. A heavier mass is only rough, and the interpolation's noise can make it far too light.", "The remaining notes are on the crystal's structure and ground state.", "The gap in r²SCAN is typically 20 to 30% too narrow, by our tests."], "values": {"electron_mass_mₑ": 0.58, "electron_masses_by_direction_mₑ": {"in the ab plane": 0.41, "along c": 3.9}, "electron_density_of_states_mass_mₑ": 0.78, "effective_density_of_conduction_states_at_300_K_per_cm3": 1.7e+19, "conduction_bottom_at": "Γ", "distance_to_the_next_conduction_band_eV": 0.17, "hole_mass_mₑ": 0.53, "hole_masses_by_direction_mₑ": {"in the ab plane": 0.36, "along c": "over 50"}, "hole_density_of_states_mass_mₑ": 3.2, "effective_density_of_valence_states_at_300_K_per_cm3": 1.5e+20, "valence_top_at": "Γ", "distance_to_the_next_valence_band_eV": 0.0}, "structure": {"origin_choice": 2, "cell": {"a": 3.83, "c": 8.908}, "sites": [["Sr", "2c", 0.25, 0.25, 0.3311], ["Be", "2a", 0.75, 0.25, 0], ["P", "2c", 0.25, 0.25, 0.8624], ["F", "2b", 0.75, 0.25, 0.5]], "relaxed_in": "r²SCAN", "starting_structure": "a calculated one, made by putting other elements into a structure from the Materials Project or the Crystallography Open Database and relaxing it with the learned potential PET-OMat"}, "ground_state": {"method": "r²SCAN", "program": "dft", "energy_above_hull_meV_per_atom": 0, "magnetic_order": "none"}, "notes_on_the_results": {"notes": ["Holes, whose edge lies at Γ: 0.36 mₑ in the ab plane and 180 along c, with a harmonic mean of 0.53. Their density-of-states mass, with all bands and valleys, is 3.24 mₑ. Two bands meet at the edge, to within 5 meV."]}, "run_times": {"this_property": ["r²SCAN single point with band energies, 3 runs (8 atoms, 72 k-points): from 3 s (bands at 1 k-point) to 10 s (bands at 121 k-points) on 4 vCPUs (Intel Xeon), summing to 18 s.", "r²SCAN single point with band energies, 4 runs (8 atoms, 72 k-points): from 4 s (bands at 248 k-points) to 22 s (bands at 320 k-points) on 16 vCPUs, summing to 37 s.", "BoltzTraP2, band interpolation and Boltzmann transport (8 atoms, 4 bands, 641 irreducible k-points): 26 s on 4 vCPUs (AMD EPYC).", "Together these used 13 vCPU-minutes."]}}